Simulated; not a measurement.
{"formula": "AlTi4N3", "space_group": "P6_3/mmc", "property": "a first look at the phonon spectrum and its stability", "method": {"name": "harmonic phonons in a learned potential, starting from the crystal as relaxed in r²SCAN", "program": "the learned potential PET-OMAD", "settings": {"potential": "PET-OMAD"}, "run_in": "PET-OMAD", "by_quantity": ["standard entropy: PET-OMAD, harmonic, on a structure that the potential relaxed and DFT didn't, at 298 K", "heat capacity: PET-OMAD, harmonic, at constant volume, on a structure that the potential relaxed and DFT didn't, at 298 K", "highest phonon at Γ without LO–TO splitting: PET-OMAD, harmonic, on a structure that the potential relaxed and DFT didn't"], "in_general": "The potential, and not DFT, relaxes the crystal. Force constants come from moving each atom in a supercell. A potential has no electric fields or spins, so the LO–TO splitting is missing. In PET-MAD, 14 of 217 non-magnetic crystals known at room temperature have imaginary modes, and nine in ten of the stable ones' entropies lie within 8% of measured ones (CRC Handbook; Robie and Hemingway, 1995). The potential gives the forces, and no DFT is run. Our own scripts relax the crystal, and find the force constants and frequencies at the calculated wavevectors. phonopy interpolates, and the scripts sum over its modes."}, "notes": ["Dispersion: every mode's frequency in cm⁻¹ along three lines from Γ, in the reciprocal axes of the conventional cell, up to the wave that doubles the primitive cell. A point with * is interpolated."], "structure": {"cell": {"a": 2.98, "c": 23.405}, "sites": [["Al", "2c", "1/3", "2/3", 0.25], ["Ti", "4e", 0, 0, 0.1544], ["Ti", "4f", "1/3", "2/3", 0.0539], ["N", "2a", 0, 0, 0], ["N", "4f", "1/3", "2/3", 0.6052]], "relaxed_in": "r²SCAN", "starting_structure": "a measured one from the Crystallography Open Database"}, "values": {"has_no_imaginary_phonon_by_a_learned_potential": true, "lowest_optical_phonon_at_Γ_(negative_if_imaginary)_by_a_learned_potential_in_cm⁻¹": 63, "highest_phonon_at_Γ_without_the_LO_shift_by_a_learned_potential_in_cm⁻¹": 621, "lowest_phonon_among_the_waves_that_double_the_cell_(negative_if_imaginary)_by_a_learned_potential_in_cm⁻¹": 38, "most_imaginary_phonon_(negative_or_0_if_there_is_none)_by_a_learned_potential_in_cm⁻¹": 0, "top_of_the_phonon_spectrum_by_a_learned_potential_in_cm⁻¹": 628, "mean_phonon_frequency_by_a_learned_potential_in_cm⁻¹": 375, "ratio_of_the_lowest_phonon_gap's_upper_edge_to_its_lower_(1_if_there_is_no_gap)_by_a_learned_potential": 1.4, "zero-point_energy_by_a_learned_potential_in_meV_per_atom": 69.8, "vibrational_entropy_at_298_K_by_a_learned_potential_in_J/(K·mol_of_atoms)": 16.4, "harmonic_heat_capacity_at_298_K_by_a_learned_potential_in_J/(K·mol_of_atoms)": 18.8}, "notes_on_the_results": {"notes": ["Harmonic phonons in the learned potential PET-OMAD, which learned PBEsol, from moving each atom in a supercell at least 10 Å across. The potential itself relaxed the crystal, to 11.06 Å³ per atom, and every value here is for that structure, which DFT didn't relax.", "Stability: no mode is imaginary at the wavevectors that were calculated, and the interpolation finds none between them, though it can miss a weak instability to a uniform strain.", "At Γ the optical modes are at 63 (×2), 93 (×2), 100, 134 (×2), 139, 158 (×2), 178 (×2), 207, 214 (×2), 217 (×2), 238 (×2), 238 (×2), 263, 316, 327, 359, 362, 369, 520 (×4), 563, 564, 579, 579, 603 (×2), 604 (×2), 604 (×2), 605 (×2), 620 and 621 cm⁻¹. The whole spectrum's top is 628 cm⁻¹.", "On the zone's boundary, where a wave doubles the cell, the lowest mode at each point is 38 cm⁻¹ at A, 168 cm⁻¹ at M and 168 cm⁻¹ at L. The softest has 75% of its kinetic energy on Ti and 16% on N, and moves the atoms mostly perpendicular to c.", "Branches, with each element's share of their kinetic energy: 30 from 0 to 369 cm⁻¹ (76% Ti, 20% Al); 6 from 518 to 564 cm⁻¹ (93% N); 12 from 571 to 628 cm⁻¹ (93% N). The widest gap between them spans 149 cm⁻¹. The lowest gap runs from 369 to 518 cm⁻¹, and the frequency of its upper edge is 1.40 times that of its lower edge.", "The mean frequency is 375 cm⁻¹. By element it is 239 for Al, 272 for Ti and 558 for N. At 298 K the root-mean-square displacement along one axis, averaged over all directions, is 0.081 Å for Al, 0.056 Å for Ti and 0.059 Å for N.", "The zero-point energy is 69.8 meV per atom, and the vibrational free energy, with it, is 50 meV per atom at 298 K, −27 at 600 K and −183 at 1000 K. At 298 K the entropy is 16.4 and the heat capacity at constant volume 18.8 J/(K·mol of atoms), which is 75% of 3R. These leave out anharmonicity, thermal expansion and any part of the electrons or spins.", "Along (ζ, 0, 0), ζ = 0: 0 (×3), 63 (×2), 93 (×2), 100, 134 (×2), 139, 158 (×2), 178 (×2), 207, 214 (×2), 217 (×2), 238 (×2), 238 (×2), 263, 316, 327, 359, 362, 369, 520 (×4), 563, 564, 579, 579, 603 (×2), 604 (×2), 604 (×2), 605 (×2), 620, 621; ζ = 1/4*: 143, 150, 155, 159, 168, 172, 177, 187, 193, 207, 211, 216, 225, 232, 236, 237, 242, 251, 252, 253, 259, 266, 279, 286, 305, 318, 321, 327, 343, 345, 518 (×2), 544 (×2), 556, 557, 582, 583, 587, 588, 605, 605, 606, 606, 614, 614, 621, 621; ζ = 1/2: 168 (×2), 221, 224, 238, 239, 240, 240, 244, 249, 250, 254, 254, 255, 255, 259, 262, 262, 274, 280, 297, 304, 307, 308, 309, 316, 326, 341, 351, 357, 524 (×2), 557 (×2), 559, 560, 571, 571, 585, 586, 602, 602, 603, 603, 617, 618, 628, 628.", "Along (ζ, ζ, 0), ζ = 0: as above; ζ = 1/3: 187, 188, 234 (×2), 235 (×2), 250 (×2), 255, 256 (×2), 257, 263 (×2), 263, 265, 273 (×2), 287 (×2), 290, 293, 297, 300, 315 (×2), 318 (×2), 337 (×2), 549 (×4), 555 (×2), 572 (×2), 573 (×2), 614 (×4), 621, 622, 622, 623; ζ = 1/2: 168 (×2), 221, 224, 238, 239, 240, 240, 244, 249, 250, 254, 254, 255, 255, 259, 262, 262, 274, 280, 297, 304, 307, 308, 309, 316, 326, 341, 351, 357, 524 (×2), 557 (×2), 559, 560, 571, 571, 585, 586, 602, 602, 603, 603, 617, 618, 628, 628.", "Along (0, 0, ζ), ζ = 0: as above; ζ = 1/4*: 19 (×2), 29, 54 (×2), 85, 101 (×2), 127 (×2), 153, 163 (×2), 176 (×2), 197, 214 (×2), 217 (×2), 238 (×2), 238 (×2), 271, 304, 336, 354, 365, 369, 520 (×4), 563, 563, 579, 579, 604 (×2), 604 (×2), 605 (×2), 605 (×2), 620, 620; ζ = 1/2: 38 (×4), 58 (×2), 115 (×4), 170 (×4), 176 (×2), 216 (×4), 238 (×4), 288 (×2), 346 (×2), 367 (×2), 520 (×4), 563 (×2), 579 (×2), 604 (×4), 605 (×4), 620 (×2)."]}, "run_times": {"this_calculation": ["The learned potential PET-OMAD, relaxation, and finite-displacement phonons in a supercell (384 atoms, 96 displacements): 75 s on 4 vCPUs (Intel Xeon).", "phonopy, phonon spectrum and thermal properties from given force constants (16 atoms): 2 s on 4 vCPUs (AMD EPYC).", "phonopy, phonon dispersion from given force constants (16 atoms): 2 s on 4 vCPUs (AMD EPYC).", "Together these used 5.3 vCPU-minutes."]}}